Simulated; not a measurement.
{"series": "on α-cristobalite SiO₂(101) with 4.9 single silanols per nm²: first TiI₄ binds at O–H and loses I as HI; and in this step HY replaces the grafted group's I with Y, releasing HI", "what_changes": "the molecule HY", "about": "These values are gathered from the members' own records, and the series may have further members that aren't given here. A pair of members is compared in the methods that have both. The methods disagree on it if two put it in opposite orders, each by more than any stated margin, and it's otherwise too close to tell if one is within that margin. Signs are counted likewise. A percentage is null where the mean size is within the margin. Agreement between methods doesn't show that they're right.", "quantities": [{"quantity": "the barrier from the lowest earlier minimum on the surface to the saddle, in eV", "methods_and_checks": ["Plane-wave PAW DFT on slabs in VASP 6.6.1, with no zero-point terms. A learned potential proposed the structures, r²SCAN+rVV10 converged them, and any other method is a single point on those. This sort of step missed our check against measurements. Against 4 measured apparent activation energies, of silanes with silica's OH and of water with Al–CH₃, with zero-point terms added, r²SCAN+rVV10 was off by 0.27 eV on average (31% of their mean size), and too low in 2. On the same structures the error was 0.26 eV (30%) in HSE06-D3(BJ), 0.28 eV (33%) in rev-vdW-DF2, 0.48 eV (56%) in RPBE. Of 5 differences over 0.3 eV between those cases, r²SCAN+rVV10 had the right sign in 3, and was off by 0.45 eV (55%) on average. One reference was measured in supercritical CO₂, and one is our slope through two measured rates. No barrier of a metal precursor, or on a nitride, was checked. As a rough test of energies, one molecule's ligand exchanges in r²SCAN+rVV10 released this share of a whole cycle's measured heat, which includes the film's condensation: 72% for Al₂O₃. These checks, and any counts of repeated searches, are from calculations in our DFT code, another code. On our DFT code's structures for 81 cases, VASP's barriers and energies differed from that code's by a mean 0.016 eV in r²SCAN+rVV10 (1.4% of their mean size), by 0.009 eV or less in HSE06-D3(BJ) and RPBE (under 1%), and by 0.031 eV in rev-vdW-DF2 (3%). In the 38 quickest of 64 cases that were repeated whole, r²SCAN+rVV10's values differed by a median 0.013 eV (1%). But three of those searches ended with another path or site, and had values up to fourfold, or 1.5 eV, apart. RPBE has no dispersion term, so can put a state that dispersion binds, as it does a large adsorbed molecule, far too high. The methods' agreement is therefore also counted without it. A value “on a cluster” is a hybrid's on the slab, corrected to the named method on a cluster that is cut from it, and so isn't independent of that hybrid's."], "members": [{"member": "H₂O", "r²SCAN+rVV10": 0.94, "CCSD(T) on a cluster": 1.13, "HSE06-D3(BJ)": 0.98, "rev-vdW-DF2": 0.82, "RPBE": 0.61, "ωB97M-V on a cluster": 1.09}, {"member": "NH₃", "r²SCAN+rVV10": 1.59, "CCSD(T) on a cluster": 1.8, "HSE06-D3(BJ)": 1.63, "rev-vdW-DF2": 1.48, "RPBE": 1.41, "ωB97M-V on a cluster": 1.77}], "agreement": {"margin": 0.03, "all methods but CCSD(T) on a cluster and RPBE and ωB97M-V on a cluster": {"on_each_member's_sign": {"agree": 2, "disagree": 0}, "on_each_pair's_order": {"agree": 1, "disagree": 0}}, "all methods": {"on_each_member's_sign": {"agree": 2, "disagree": 0}, "on_each_pair's_order": {"agree": 1, "disagree": 0}}, "HSE06-D3(BJ) against r²SCAN+rVV10": {"on_each_member's_sign": {"agree": 2, "disagree": 0}, "on_each_pair's_order": {"agree": 1, "disagree": 0}, "mean_difference": 0.04, "mean_absolute_difference_as_percent_of_the_mean_size": 3.2, "mean_absolute_difference_in_changes_between_members_as_percent_of_their_mean_size": 0.0}, "rev-vdW-DF2 against r²SCAN+rVV10": {"on_each_member's_sign": {"agree": 2, "disagree": 0}, "on_each_pair's_order": {"agree": 1, "disagree": 0}, "mean_difference": -0.115, "mean_absolute_difference_as_percent_of_the_mean_size": 9.1, "mean_absolute_difference_in_changes_between_members_as_percent_of_their_mean_size": 1.5}, "CCSD(T) on a cluster against r²SCAN+rVV10": {"on_each_member's_sign": {"agree": 2, "disagree": 0}, "on_each_pair's_order": {"agree": 1, "disagree": 0}, "mean_difference": 0.2, "mean_absolute_difference_as_percent_of_the_mean_size": 15.8, "mean_absolute_difference_in_changes_between_members_as_percent_of_their_mean_size": 3.1}, "RPBE against r²SCAN+rVV10": {"on_each_member's_sign": {"agree": 2, "disagree": 0}, "on_each_pair's_order": {"agree": 1, "disagree": 0}, "mean_difference": -0.255, "mean_absolute_difference_as_percent_of_the_mean_size": 20.2, "mean_absolute_difference_in_changes_between_members_as_percent_of_their_mean_size": 23.1}, "ωB97M-V on a cluster against r²SCAN+rVV10": {"on_each_member's_sign": {"agree": 2, "disagree": 0}, "on_each_pair's_order": {"agree": 1, "disagree": 0}, "mean_difference": 0.165, "mean_absolute_difference_as_percent_of_the_mean_size": 13.0, "mean_absolute_difference_in_changes_between_members_as_percent_of_their_mean_size": 4.6}}}, {"quantity": "the largest rise on the whole way from the reactants to the products, any desorption included, in eV", "methods_and_checks": ["Plane-wave PAW DFT on slabs in VASP 6.6.1, with no zero-point terms. A learned potential proposed the structures, r²SCAN+rVV10 converged them, and any other method is a single point on those. This sort of step missed our check against measurements. Against 4 measured apparent activation energies, of silanes with silica's OH and of water with Al–CH₃, with zero-point terms added, r²SCAN+rVV10 was off by 0.27 eV on average (31% of their mean size), and too low in 2. On the same structures the error was 0.26 eV (30%) in HSE06-D3(BJ), 0.28 eV (33%) in rev-vdW-DF2, 0.48 eV (56%) in RPBE. Of 5 differences over 0.3 eV between those cases, r²SCAN+rVV10 had the right sign in 3, and was off by 0.45 eV (55%) on average. One reference was measured in supercritical CO₂, and one is our slope through two measured rates. No barrier of a metal precursor, or on a nitride, was checked. As a rough test of energies, one molecule's ligand exchanges in r²SCAN+rVV10 released this share of a whole cycle's measured heat, which includes the film's condensation: 72% for Al₂O₃. These checks, and any counts of repeated searches, are from calculations in our DFT code, another code. On our DFT code's structures for 81 cases, VASP's barriers and energies differed from that code's by a mean 0.016 eV in r²SCAN+rVV10 (1.4% of their mean size), by 0.009 eV or less in HSE06-D3(BJ) and RPBE (under 1%), and by 0.031 eV in rev-vdW-DF2 (3%). In the 38 quickest of 64 cases that were repeated whole, r²SCAN+rVV10's values differed by a median 0.013 eV (1%). But three of those searches ended with another path or site, and had values up to fourfold, or 1.5 eV, apart. RPBE has no dispersion term, so can put a state that dispersion binds, as it does a large adsorbed molecule, far too high. The methods' agreement is therefore also counted without it. A value “on a cluster” is a hybrid's on the slab, corrected to the named method on a cluster that is cut from it, and so isn't independent of that hybrid's."], "members": [{"member": "H₂O", "r²SCAN+rVV10": 0.96, "CCSD(T) on a cluster": 1.13, "HSE06-D3(BJ)": 1.05, "rev-vdW-DF2": 0.85, "RPBE": 0.61, "ωB97M-V on a cluster": 1.09}, {"member": "NH₃", "r²SCAN+rVV10": 1.85, "CCSD(T) on a cluster": 1.84, "HSE06-D3(BJ)": 1.93, "rev-vdW-DF2": 1.71, "RPBE": 1.41, "ωB97M-V on a cluster": 1.83}], "agreement": {"margin": 0.03, "all methods but CCSD(T) on a cluster and RPBE and ωB97M-V on a cluster": {"on_each_member's_sign": {"agree": 2, "disagree": 0}, "on_each_pair's_order": {"agree": 1, "disagree": 0}}, "all methods": {"on_each_member's_sign": {"agree": 2, "disagree": 0}, "on_each_pair's_order": {"agree": 1, "disagree": 0}}, "HSE06-D3(BJ) against r²SCAN+rVV10": {"on_each_member's_sign": {"agree": 2, "disagree": 0}, "on_each_pair's_order": {"agree": 1, "disagree": 0}, "mean_difference": 0.085, "mean_absolute_difference_as_percent_of_the_mean_size": 6.0, "mean_absolute_difference_in_changes_between_members_as_percent_of_their_mean_size": 1.1}, "rev-vdW-DF2 against r²SCAN+rVV10": {"on_each_member's_sign": {"agree": 2, "disagree": 0}, "on_each_pair's_order": {"agree": 1, "disagree": 0}, "mean_difference": -0.125, "mean_absolute_difference_as_percent_of_the_mean_size": 8.9, "mean_absolute_difference_in_changes_between_members_as_percent_of_their_mean_size": 3.4}, "CCSD(T) on a cluster against r²SCAN+rVV10": {"on_each_member's_sign": {"agree": 2, "disagree": 0}, "on_each_pair's_order": {"agree": 1, "disagree": 0}, "mean_difference": 0.08, "mean_absolute_difference_as_percent_of_the_mean_size": 6.4, "mean_absolute_difference_in_changes_between_members_as_percent_of_their_mean_size": 20.2}, "RPBE against r²SCAN+rVV10": {"on_each_member's_sign": {"agree": 2, "disagree": 0}, "on_each_pair's_order": {"agree": 1, "disagree": 0}, "mean_difference": -0.395, "mean_absolute_difference_as_percent_of_the_mean_size": 28.1, "mean_absolute_difference_in_changes_between_members_as_percent_of_their_mean_size": 10.1}, "ωB97M-V on a cluster against r²SCAN+rVV10": {"on_each_member's_sign": {"agree": 2, "disagree": 0}, "on_each_pair's_order": {"agree": 1, "disagree": 0}, "mean_difference": 0.055, "mean_absolute_difference_as_percent_of_the_mean_size": 5.3, "mean_absolute_difference_in_changes_between_members_as_percent_of_their_mean_size": 16.9}}}, {"quantity": "the saddle's energy from the gas, in eV", "methods_and_checks": ["Plane-wave PAW DFT on slabs in VASP 6.6.1, with no zero-point terms. A learned potential proposed the structures, r²SCAN+rVV10 converged them, and any other method is a single point on those. This sort of step missed our check against measurements. Against 4 measured apparent activation energies, of silanes with silica's OH and of water with Al–CH₃, with zero-point terms added, r²SCAN+rVV10 was off by 0.27 eV on average (31% of their mean size), and too low in 2. On the same structures the error was 0.26 eV (30%) in HSE06-D3(BJ), 0.28 eV (33%) in rev-vdW-DF2, 0.48 eV (56%) in RPBE. Of 5 differences over 0.3 eV between those cases, r²SCAN+rVV10 had the right sign in 3, and was off by 0.45 eV (55%) on average. One reference was measured in supercritical CO₂, and one is our slope through two measured rates. No barrier of a metal precursor, or on a nitride, was checked. As a rough test of energies, one molecule's ligand exchanges in r²SCAN+rVV10 released this share of a whole cycle's measured heat, which includes the film's condensation: 72% for Al₂O₃. These checks, and any counts of repeated searches, are from calculations in our DFT code, another code. On our DFT code's structures for 81 cases, VASP's barriers and energies differed from that code's by a mean 0.016 eV in r²SCAN+rVV10 (1.4% of their mean size), by 0.009 eV or less in HSE06-D3(BJ) and RPBE (under 1%), and by 0.031 eV in rev-vdW-DF2 (3%). In the 38 quickest of 64 cases that were repeated whole, r²SCAN+rVV10's values differed by a median 0.013 eV (1%). But three of those searches ended with another path or site, and had values up to fourfold, or 1.5 eV, apart. RPBE has no dispersion term, so can put a state that dispersion binds, as it does a large adsorbed molecule, far too high. The methods' agreement is therefore also counted without it. A value “on a cluster” is a hybrid's on the slab, corrected to the named method on a cluster that is cut from it, and so isn't independent of that hybrid's."], "members": [{"member": "H₂O", "r²SCAN+rVV10": -0.11, "CCSD(T) on a cluster": 0.16, "HSE06-D3(BJ)": -0.01, "rev-vdW-DF2": -0.06, "RPBE": 0.3, "ωB97M-V on a cluster": 0.05}, {"member": "NH₃", "r²SCAN+rVV10": 0.37, "CCSD(T) on a cluster": 0.61, "HSE06-D3(BJ)": 0.4, "rev-vdW-DF2": 0.41, "RPBE": 0.9, "ωB97M-V on a cluster": 0.5}], "agreement": {"margin": 0.03, "all methods but CCSD(T) on a cluster and RPBE and ωB97M-V on a cluster": {"on_each_member's_sign": {"agree": 1, "disagree": 0, "too_close_to_tell": 1}, "on_each_pair's_order": {"agree": 1, "disagree": 0}}, "all methods": {"on_each_member's_sign": {"agree": 1, "disagree": 1}, "on_each_pair's_order": {"agree": 1, "disagree": 0}}, "HSE06-D3(BJ) against r²SCAN+rVV10": {"on_each_member's_sign": {"agree": 1, "disagree": 0, "too_close_to_tell": 1}, "on_each_pair's_order": {"agree": 1, "disagree": 0}, "mean_difference": 0.065, "mean_absolute_difference_as_percent_of_the_mean_size": 27.1, "mean_absolute_difference_in_changes_between_members_as_percent_of_their_mean_size": 14.6}, "rev-vdW-DF2 against r²SCAN+rVV10": {"on_each_member's_sign": {"agree": 2, "disagree": 0}, "on_each_pair's_order": {"agree": 1, "disagree": 0}, "mean_difference": 0.045, "mean_absolute_difference_as_percent_of_the_mean_size": 18.7, "mean_absolute_difference_in_changes_between_members_as_percent_of_their_mean_size": 2.1}, "CCSD(T) on a cluster against r²SCAN+rVV10": {"on_each_member's_sign": {"agree": 1, "disagree": 1}, "on_each_pair's_order": {"agree": 1, "disagree": 0}, "mean_difference": 0.255, "mean_absolute_difference_as_percent_of_the_mean_size": 106.2, "mean_absolute_difference_in_changes_between_members_as_percent_of_their_mean_size": 6.3}, "RPBE against r²SCAN+rVV10": {"on_each_member's_sign": {"agree": 1, "disagree": 1}, "on_each_pair's_order": {"agree": 1, "disagree": 0}, "mean_difference": 0.47, "mean_absolute_difference_as_percent_of_the_mean_size": 195.8, "mean_absolute_difference_in_changes_between_members_as_percent_of_their_mean_size": 25.0}, "ωB97M-V on a cluster against r²SCAN+rVV10": {"on_each_member's_sign": {"agree": 1, "disagree": 1}, "on_each_pair's_order": {"agree": 1, "disagree": 0}, "mean_difference": 0.145, "mean_absolute_difference_as_percent_of_the_mean_size": 60.4, "mean_absolute_difference_in_changes_between_members_as_percent_of_their_mean_size": 6.2}}}, {"quantity": "the adsorption energy, in eV", "methods_and_checks": ["Plane-wave PAW DFT on slabs in VASP 6.6.1, with no zero-point terms. A learned potential proposed the structures, r²SCAN+rVV10 converged them, and any other method is a single point on those. This sort of step missed our check against measurements. Against 4 measured apparent activation energies, of silanes with silica's OH and of water with Al–CH₃, with zero-point terms added, r²SCAN+rVV10 was off by 0.27 eV on average (31% of their mean size), and too low in 2. On the same structures the error was 0.26 eV (30%) in HSE06-D3(BJ), 0.28 eV (33%) in rev-vdW-DF2, 0.48 eV (56%) in RPBE. Of 5 differences over 0.3 eV between those cases, r²SCAN+rVV10 had the right sign in 3, and was off by 0.45 eV (55%) on average. One reference was measured in supercritical CO₂, and one is our slope through two measured rates. No barrier of a metal precursor, or on a nitride, was checked. As a rough test of energies, one molecule's ligand exchanges in r²SCAN+rVV10 released this share of a whole cycle's measured heat, which includes the film's condensation: 72% for Al₂O₃. These checks, and any counts of repeated searches, are from calculations in our DFT code, another code. On our DFT code's structures for 81 cases, VASP's barriers and energies differed from that code's by a mean 0.016 eV in r²SCAN+rVV10 (1.4% of their mean size), by 0.009 eV or less in HSE06-D3(BJ) and RPBE (under 1%), and by 0.031 eV in rev-vdW-DF2 (3%). In the 38 quickest of 64 cases that were repeated whole, r²SCAN+rVV10's values differed by a median 0.013 eV (1%). But three of those searches ended with another path or site, and had values up to fourfold, or 1.5 eV, apart. RPBE has no dispersion term, so can put a state that dispersion binds, as it does a large adsorbed molecule, far too high. The methods' agreement is therefore also counted without it. A value “on a cluster” is a hybrid's on the slab, corrected to the named method on a cluster that is cut from it, and so isn't independent of that hybrid's."], "members": [{"member": "H₂O", "r²SCAN+rVV10": -1.04, "CCSD(T) on a cluster": -0.96, "HSE06-D3(BJ)": -0.99, "rev-vdW-DF2": -0.88, "RPBE": -0.31, "ωB97M-V on a cluster": -1.04}, {"member": "NH₃", "r²SCAN+rVV10": -1.22, "CCSD(T) on a cluster": -1.19, "HSE06-D3(BJ)": -1.24, "rev-vdW-DF2": -1.07, "RPBE": -0.5, "ωB97M-V on a cluster": -1.27}], "agreement": {"margin": 0.03, "all methods but CCSD(T) on a cluster and RPBE and ωB97M-V on a cluster": {"on_each_member's_sign": {"agree": 2, "disagree": 0}, "on_each_pair's_order": {"agree": 1, "disagree": 0}}, "all methods": {"on_each_member's_sign": {"agree": 2, "disagree": 0}, "on_each_pair's_order": {"agree": 1, "disagree": 0}}, "HSE06-D3(BJ) against r²SCAN+rVV10": {"on_each_member's_sign": {"agree": 2, "disagree": 0}, "on_each_pair's_order": {"agree": 1, "disagree": 0}, "mean_difference": 0.015, "mean_absolute_difference_as_percent_of_the_mean_size": 3.1, "mean_absolute_difference_in_changes_between_members_as_percent_of_their_mean_size": 38.9}, "rev-vdW-DF2 against r²SCAN+rVV10": {"on_each_member's_sign": {"agree": 2, "disagree": 0}, "on_each_pair's_order": {"agree": 1, "disagree": 0}, "mean_difference": 0.155, "mean_absolute_difference_as_percent_of_the_mean_size": 13.7, "mean_absolute_difference_in_changes_between_members_as_percent_of_their_mean_size": 5.6}, "CCSD(T) on a cluster against r²SCAN+rVV10": {"on_each_member's_sign": {"agree": 2, "disagree": 0}, "on_each_pair's_order": {"agree": 1, "disagree": 0}, "mean_difference": 0.055, "mean_absolute_difference_as_percent_of_the_mean_size": 4.9, "mean_absolute_difference_in_changes_between_members_as_percent_of_their_mean_size": 27.8}, "RPBE against r²SCAN+rVV10": {"on_each_member's_sign": {"agree": 2, "disagree": 0}, "on_each_pair's_order": {"agree": 1, "disagree": 0}, "mean_difference": 0.725, "mean_absolute_difference_as_percent_of_the_mean_size": 64.2, "mean_absolute_difference_in_changes_between_members_as_percent_of_their_mean_size": 5.6}, "ωB97M-V on a cluster against r²SCAN+rVV10": {"on_each_member's_sign": {"agree": 2, "disagree": 0}, "on_each_pair's_order": {"agree": 1, "disagree": 0}, "mean_difference": -0.025, "mean_absolute_difference_as_percent_of_the_mean_size": 2.2, "mean_absolute_difference_in_changes_between_members_as_percent_of_their_mean_size": 27.8}}}, {"quantity": "the reaction energy, in eV", "methods_and_checks": ["Plane-wave PAW DFT on slabs in VASP 6.6.1, with no zero-point terms. A learned potential proposed the structures, r²SCAN+rVV10 converged them, and any other method is a single point on those. This sort of step missed our check against measurements. Against 4 measured apparent activation energies, of silanes with silica's OH and of water with Al–CH₃, with zero-point terms added, r²SCAN+rVV10 was off by 0.27 eV on average (31% of their mean size), and too low in 2. On the same structures the error was 0.26 eV (30%) in HSE06-D3(BJ), 0.28 eV (33%) in rev-vdW-DF2, 0.48 eV (56%) in RPBE. Of 5 differences over 0.3 eV between those cases, r²SCAN+rVV10 had the right sign in 3, and was off by 0.45 eV (55%) on average. One reference was measured in supercritical CO₂, and one is our slope through two measured rates. No barrier of a metal precursor, or on a nitride, was checked. As a rough test of energies, one molecule's ligand exchanges in r²SCAN+rVV10 released this share of a whole cycle's measured heat, which includes the film's condensation: 72% for Al₂O₃. These checks, and any counts of repeated searches, are from calculations in our DFT code, another code. On our DFT code's structures for 81 cases, VASP's barriers and energies differed from that code's by a mean 0.016 eV in r²SCAN+rVV10 (1.4% of their mean size), by 0.009 eV or less in HSE06-D3(BJ) and RPBE (under 1%), and by 0.031 eV in rev-vdW-DF2 (3%). In the 38 quickest of 64 cases that were repeated whole, r²SCAN+rVV10's values differed by a median 0.013 eV (1%). But three of those searches ended with another path or site, and had values up to fourfold, or 1.5 eV, apart. RPBE has no dispersion term, so can put a state that dispersion binds, as it does a large adsorbed molecule, far too high. The methods' agreement is therefore also counted without it. A value “on a cluster” is a hybrid's on the slab, corrected to the named method on a cluster that is cut from it, and so isn't independent of that hybrid's."], "members": [{"member": "H₂O", "r²SCAN+rVV10": -0.09, "CCSD(T) on a cluster": 0.02, "HSE06-D3(BJ)": 0.06, "rev-vdW-DF2": -0.03, "RPBE": -0.1, "ωB97M-V on a cluster": -0.12}, {"member": "NH₃", "r²SCAN+rVV10": 0.56, "HSE06-D3(BJ)": 0.65, "rev-vdW-DF2": 0.58, "RPBE": 0.55}], "agreement": {"margin": 0.03, "all methods but CCSD(T) on a cluster and RPBE and ωB97M-V on a cluster": {"on_each_member's_sign": {"agree": 1, "disagree": 1}, "on_each_pair's_order": {"agree": 1, "disagree": 0}}, "all methods": {"on_each_member's_sign": {"agree": 1, "disagree": 1}, "on_each_pair's_order": {"agree": 1, "disagree": 0}}, "HSE06-D3(BJ) against r²SCAN+rVV10": {"on_each_member's_sign": {"agree": 1, "disagree": 1}, "on_each_pair's_order": {"agree": 1, "disagree": 0}, "mean_difference": 0.12, "mean_absolute_difference_as_percent_of_the_mean_size": 36.9, "mean_absolute_difference_in_changes_between_members_as_percent_of_their_mean_size": 9.2}, "rev-vdW-DF2 against r²SCAN+rVV10": {"on_each_member's_sign": {"agree": 1, "disagree": 0, "too_close_to_tell": 1}, "on_each_pair's_order": {"agree": 1, "disagree": 0}, "mean_difference": 0.04, "mean_absolute_difference_as_percent_of_the_mean_size": 12.3, "mean_absolute_difference_in_changes_between_members_as_percent_of_their_mean_size": 6.2}, "RPBE against r²SCAN+rVV10": {"on_each_member's_sign": {"agree": 2, "disagree": 0}, "on_each_pair's_order": {"agree": 1, "disagree": 0}, "mean_difference": -0.01, "mean_absolute_difference_as_percent_of_the_mean_size": 3.1, "mean_absolute_difference_in_changes_between_members_as_percent_of_their_mean_size": 0.0}}}]}